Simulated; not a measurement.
{"subject": "Diffusion of one B adatom on Mo(100)", "series": ["Adatoms on Mo(100), in which the adatom changes", "B adatoms on metals' bcc (100) faces, in which the substrate's metal changes"], "substrate": "The cell has Mo₉₆ and one adatom, in 12.52 × 12.52 Å at 90°, and is 23.3 Å high. It was cut from the bcc crystal (a = 3.130 Å in PBEsol), and its lowest 32 atoms are held. The clean slab was relaxed in each semilocal method, also from one random shake, which found nothing lower by over 0.02 eV. No other reconstruction was tried, whatever the real face does.", "method": {"PBEsol": "Plane-wave PAW in the DFT code, with a cutoff of 420 eV (the middle of a smooth one), 3 × 3 k-points centred on Γ, Gaussian smearing of 0.15 eV extrapolated to zero, and a dipole correction. Sites and saddles were run without spin, unless a test of each found a lower magnetic state. Each site and saddle is converged to 0.03 eV/Å on DFT's own forces, and each saddle's DFT curvature along its path is negative or nearly zero, unless a doubt says otherwise. Forces had an SCF tolerance of 1e-6 eV an atom, which is looser than the default. Each energy had the default, and the program's search for lower electronic states. In a magnetic slab that search keeps the order of the slab's moments.", "r²SCAN+rVV10": "Converged in the same way at its own lattice constant (+0.4%), with a cutoff of 450 eV. Its points began at PBEsol's, and it had no search of its own for other sites or paths.", "RPBE": "Converged in the same way at its own lattice constant (+1.4%), with a cutoff of 420 eV. Its points began at PBEsol's, and it had no search of its own for other sites or paths.", "search": "The learned potential PET-MAD-S v1.6.0 and then PET-OMAD-S v1.0.0, corrected to this case's 42 PBEsol points, proposed the structures. From 9 unlike places it found 3 sites and traced 7 paths between sites. Exchange with the surface's atoms isn't covered. Every energy here is DFT's, but which sites a saddle joins, and the stability of each point in other directions, rest on that corrected potential.", "left_out": "The energies have no zero-point or thermal part, and no spin–orbit coupling. The cell is neutral, and the surface has no defects but those named."}, "known_errors": ["Against 87 measured barriers on flat faces, mostly of metals, r²SCAN+rVV10's median error is 26% (0.08 eV), more often too high than too low, which misses our mark of 20%. Between cases that share an adatom or a substrate and differ by over 0.1 eV, it has the right order in 169 of 186 pairs, with a mean error of 47% of the mean difference. The measurements have errors too, and those of different laboratories sometimes differ severalfold. On the 67 that all three have, the median errors are 25% in r²SCAN+rVV10, 26% in PBEsol and 19% in RPBE.", "Against 26 measured adsorption energies of metal atoms, nearly all on metals, r²SCAN+rVV10's median error is 26% (0.53 eV; always guessing the measured median gives 15%), and it binds too strongly in 21. That misses our mark of 10%.", "A harder search from other starts, begun on another potential, was made for 24 random cases of this sort. It changed none of 31 barriers by over 0.03 eV, and 2 more had a value in only one of the searches. Rearranged structures are only met by chance, and it met one over 0.1 eV below the usual search's lowest in 1 of those cases. In one its lowest site was 1.6 eV (20%) higher.", "In 15 random cases on flat metals, two more layers with a finer k-mesh and more vacuum changed barriers by a mean of 0.01 eV (2% of their mean size) and at most 0.03 eV, and adsorption energies by a mean of 0.04 eV (1% or less of their mean size) and at most 0.14 eV. In 1 case the larger cell gave no barrier. In one more the two cells' lowest sites were unlike structures, 2.8 eV apart.", "In 11 random cases on flat metals, a wider cell changed barriers by a mean of 0.01 eV (3% of their mean size) and at most 0.07 eV, and adsorption energies by a mean of 0.04 eV (1% of their mean size) and at most 0.11 eV. In one more the two cells' lowest sites were unlike structures, 1.1 eV apart."], "meanings": "An adsorption energy is from the clean slab and the free atom, and is negative where the atom binds. A barrier for hopping is the highest saddle on the lowest route that was found from the adatom's lowest site to a copy of it, less that site's energy. A structure counts as rearranged, and not as a site, if an atom of the slab has left its place, or if the adatom lies over 2 Å below where it would touch the slab from above (by covalent radii).", "doubts": ["Some of these results are doubtful; see the notes after them."], "energies_eV": {"barrier for hopping, in the easiest direction": {"PBEsol": 1.777, "r²SCAN+rVV10": 1.807, "RPBE": 1.715}, "adsorption energy": {"PBEsol": -8.119, "r²SCAN+rVV10": -7.64, "RPBE": -7.173}}, "agreement_between_methods": ["The barrier for hopping spans 0.092 eV among these 3 methods, or 5% of their mean size.", "The adsorption energy spans 0.946 eV among these 3 methods, or 12% of their mean size.", "They agree on the sign of each energy that more than one of them gives."], "rates_per_second": {"about": "At 25, 100, 250 and 400 °C, for crossing one copy of that saddle from the site that its barrier counts from, by transition-state theory with no tunnelling or recrossing. The prefactors haven't been checked against measurements, and an error of 0.1 eV in a barrier changes a rate 49-fold at 25 °C and 5.6-fold at 400 °C.", "hopping, in the easiest direction": {"prefactor": "6.2e12, 7.8e12, 1.1e13, 1.4e13 (assumed to be kT/h, so these rates may be tenfold off or more)", "PBEsol": "5.7e-18, 7.8e-12, 8.3e-5, 7.0e-1", "r²SCAN+rVV10": "1.8e-18, 3.1e-12, 4.3e-5, 4.2e-1", "RPBE": "6.4e-17, 5.3e-11, 3.3e-4, 2.0e0", "fastest_over_slowest": "36, 17, 7.7, 4.9"}}, "routes_in_PBEsol": {"barrier for hopping, in the easiest direction": "Routes of this height span the whole plane. On the corrected potential one of them has 4 moves, of 0.0, 3.1, 0.0 and 3.1 Å, and advances by (-3.1, 3.1) Å. A move of under 0.3 Å is the surface's own rearrangement, such as a dimer's flip."}, "sites_and_saddles_in_PBEsol": {"lowest site": {"place": "0.2 Å from a fourfold hollow", "nearest_neighbours_A": "2 Mo at 2.22, 2 Mo at 2.23, 1 Mo at 2.27", "height_over_the_clean_slab's_outermost_atom_A": 0.73, "most_displaced_atom_of_the_slab": "Mo, by 0.32 Å", "adatom's_Bader_charge_e": -0.84, "adatom's_Hirshfeld_moment_muB": 0.0, "change_in_the_work_function_eV": 0.02, "atoms_around_the_adatom_A": "B 0.00 0.00 0.00; Mo -1.49 1.49 -0.70; Mo 1.49 -1.50 -0.69; Mo 1.51 1.48 -0.69; Mo -1.48 -1.51 -0.69; Mo -0.01 0.00 -2.27; Mo 3.12 0.00 -2.13; Mo -0.01 -3.12 -2.12; Mo -0.01 3.13 -2.12; Mo -3.14 0.01 -2.12"}, "saddle of the hop": {"energy_over_the_lowest_site_eV": 1.777, "nearest_neighbours_A": "1 Mo at 2.09, 1 Mo at 2.10, 1 Mo at 2.23, 1 Mo at 2.42", "height_over_the_clean_slab's_outermost_atom_A": 0.38, "most_displaced_atom_of_the_slab": "Mo, by 0.70 Å", "adatom's_Bader_charge_e": -0.66, "adatom's_Hirshfeld_moment_muB": 0.0, "change_in_the_work_function_eV": 0.02, "adatom's_rough_share_of_the_motion_along_the_path": 0.42, "atoms_around_the_adatom_A": "B 0.00 0.00 0.00; Mo -0.27 -2.06 -0.22; Mo -0.27 2.06 -0.23; Mo 1.34 0.03 -1.79; Mo -1.75 0.02 -1.67; Mo 2.73 -1.46 -0.39; Mo 2.86 1.52 -0.41; Mo -3.27 -1.51 -0.41; Mo -3.30 1.55 -0.41; Mo -0.23 -1.55 -3.35; Mo -0.24 1.60 -3.36; Mo 1.37 -3.14 -1.82; Mo 1.36 3.18 -1.82; Mo -1.84 -3.14 -1.84; Mo -1.83 3.18 -1.84"}, "other site 1": {"energy_over_the_lowest_site_eV": 1.774, "place": "a bridge", "nearest_neighbours_A": "2 Mo at 2.08, 2 Mo at 2.30", "height_over_the_clean_slab's_outermost_atom_A": 0.37, "most_displaced_atom_of_the_slab": "Mo, by 0.44 Å", "adatom's_Bader_charge_e": -0.66, "adatom's_Hirshfeld_moment_muB": 0.0, "change_in_the_work_function_eV": 0.01, "atoms_around_the_adatom_A": "B 0.00 0.00 0.00; Mo 2.07 0.00 -0.21; Mo -2.07 0.00 -0.21; Mo 0.00 -1.55 -1.70; Mo 0.00 1.56 -1.70; Mo 1.52 -3.04 -0.39; Mo -1.52 3.05 -0.39; Mo -1.53 -3.06 -0.40; Mo 1.53 3.07 -0.40; Mo -1.57 0.00 -3.34; Mo 1.57 0.00 -3.34; Mo -3.16 -1.60 -1.82; Mo 3.16 -1.60 -1.82; Mo -3.16 1.61 -1.82; Mo 3.16 1.60 -1.82"}}, "clean_surface": {"work_function_eV": {"PBEsol": 4.1, "r²SCAN+rVV10": 4.1, "RPBE": 3.81}, "top_layer's_d_band_centre_from_the_Fermi_level_eV": {"PBEsol": {"Mo": -0.02}}, "largest_Hirshfeld_moment_of_an_atom_muB": {"PBEsol": 0.0, "r²SCAN+rVV10": 0.69, "RPBE": 0.0}}, "free_atom": {"moment_muB": {"PBEsol": 1.0, "r²SCAN+rVV10": 1.0, "RPBE": 1.0}}, "notes_on_the_results": {"doubts": ["The clean slab is magnetic in r²SCAN+rVV10 (up to 0.69 μB on an atom), but not in PBEsol and RPBE. That magnetism may be an error of the functional, which its values then carry."]}, "run_times": ["r²SCAN+rVV10 relaxation of a bulk metal in the DFT code (1 atoms): 9 s on 8 vCPUs (AMD EPYC).", "r²SCAN+rVV10 relaxation of a clean slab (96 atoms): 3,451 s on 16 vCPUs (AMD EPYC).", "PBEsol relaxation of a bulk metal in the DFT code (1 atoms): 7 s on 8 vCPUs (AMD EPYC).", "PBEsol relaxation of a clean slab, 2 runs (96 atoms): 278 to 531 s each on 16 vCPUs (AMD EPYC).", "search for sites and paths on the learned potential PET-MAD-S v1.6.0 (97 atoms): 261 s on 8 vCPUs (AMD EPYC).", "PBEsol single points that steer the search in the DFT code, 4 runs (97 atoms): 15 to 17 s each on one H100.", "search for sites and paths on the learned potential PET-OMAD-S v1.0.0, corrected to the DFT points so far, 5 runs (97 atoms): 424 to 1,404 s each on 8 vCPUs (AMD EPYC, Intel Xeon).", "PBEsol points that settle a minimum, and its search for lower states, in the DFT code, 3 runs (97 atoms): 43 to 68 s each on one H100.", "PBEsol points that settle a saddle, and its search for lower states, in the DFT code, 3 runs (97 atoms): 59 to 75 s each on one H100.", "search for sites and paths on the learned potential PET-OMAD-S v1.0.0, corrected to the DFT points so far (97 atoms): 1,260 s on 16 vCPUs (AMD EPYC).", "PBEsol single point of a clean slab, with the search for lower states, in the DFT code (96 atoms): 424 s on 16 vCPUs (AMD EPYC).", "PBEsol states of a free atom in the DFT code (1 atoms): 43 s on 8 vCPUs (AMD EPYC).", "PBEsol single points for the adatom's vibrations in the DFT code, 2 runs (97 atoms): 21 to 29 s each on one H100.", "r²SCAN+rVV10 single point of a clean slab, with the search for lower states, in the DFT code (96 atoms): 1,305 s on 16 vCPUs (AMD EPYC).", "r²SCAN+rVV10 states of a free atom in the DFT code (1 atoms): 117 s on 8 vCPUs (AMD EPYC).", "r²SCAN+rVV10 points that settle a minimum, and its search for lower states, in the DFT code (97 atoms): 80 s on one H100.", "r²SCAN+rVV10 points that settle a saddle, and its search for lower states, in the DFT code, 2 runs (97 atoms): 136 to 266 s each on one H100.", "RPBE relaxation of a bulk metal in the DFT code (1 atoms): 7 s on 8 vCPUs (AMD EPYC).", "RPBE relaxation of a clean slab, 2 runs (96 atoms): 254 to 824 s each on 16 vCPUs (AMD EPYC).", "RPBE single point of a clean slab, with the search for lower states, in the DFT code (96 atoms): 613 s on 16 vCPUs (AMD EPYC).", "RPBE states of a free atom in the DFT code (1 atoms): 189 s on 8 vCPUs (Intel Xeon).", "RPBE points that settle a minimum, and its search for lower states, in the DFT code (97 atoms): 146 s on one H100.", "RPBE points that settle a saddle, and its search for lower states, in the DFT code, 2 runs (97 atoms): 86 to 87 s each on one H100."]}